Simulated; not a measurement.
{"formula": "KAg2IBr8", "space_group": "P-1", "property": "Bader charges", "method": {"name": "r²SCAN+rVV10, with Bader's analysis of the density", "program": "our DFT code", "known_error": "In our tests on over 100 crystals, our DFT code's and VASP's mean charges of an element differed by 0.01 e in the median, and by about 0.3 e at most, in perchlorates, where our DFT code's match a calculation with all the electrons."}, "notes": ["Sites are numbered by element in the order of the structure's list, and are given only where an element's atoms differ by 0.05 e or more.", "A Bader charge is not an oxidation state: in a salt it's usually smaller, and in an alloy it also counts how the atoms share the space.", "Our own script averages the atoms' charges, and gives any maximum of the density on a bond between two like atoms of a non-metal or metalloid to those atoms.", "The values leave out spin–orbit coupling.", "The remaining notes are on the crystal's structure and ground state.", "r²SCAN+rVV10 can choose the wrong magnetic order, or give one to a crystal that really has none."], "caution": "The crystal's structure or ground state is in some doubt; see the notes after the results.", "structure": {"cell": {"a": 6.036, "b": 8.13, "c": 8.281, "alpha": 90.85, "beta": 94.25, "gamma": 109.32}, "sites": [["K", "1a", 0, 0, 0], ["Ag", "2i", 0.0028, 0.2506, 0.5007], ["I", "1c", 0, 0.5, 0], ["Br", "2i", 0.2625, 0.3445, 0.8451], ["Br", "2i", 0.2724, 0.5679, 0.4368], ["Br", "2i", 0.2508, 0.058, 0.4008], ["Br", "2i", 0.2792, 0.7854, 0.8596]], "relaxed_in": "r²SCAN+rVV10", "starting_structure": "a calculated one from the Alexandria database"}, "values": {"mean_charges_e": {"K": 0.83, "Ag": 0.65, "I": 0.81, "Br": -0.37}, "charges_of_unlike_sites_e": {"Br1": -0.39, "Br2": -0.3, "Br3": -0.38, "Br4": -0.4}, "mean_basin_volumes_Å3": {"K": 21.1, "Ag": 19.4, "I": 30.0, "Br": 35.7}}, "ground_state": {"method": "r²SCAN+rVV10", "program": "our DFT code", "energy_above_hull_meV_per_atom": 70, "magnetic_order": "antiferromagnetic"}, "notes_on_the_results": {"notes": ["The remaining notes are on the crystal's structure and ground state.", "The crystal's relaxation moved far from the starting structure.", "In r²SCAN+rVV10, a gap as narrow as this crystal's is often half the real one, or less."]}, "run_times": {"this_property": ["Our DFT code, r²SCAN+rVV10 single point with Bader charges (24 atoms, 135 k-points, spin-polarised): 3.2 min on 16 vCPUs (Intel Xeon)."]}}